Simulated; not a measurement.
{"formula": "Co", "space_group": "Fm-3m", "property": "phonon-limited electrical resistivity", "method": {"name": "Harmonic phonons and their coupling to each spin's electrons by linear response in PBEsol, without spin–orbit coupling, and then the Boltzmann equation with the spins held in the ground state's order, whose result our own script scales to the converged plasma energies", "program": "dft", "known_error": "It leaves out magnons and disorder of the spins, and in our tests it gave 0.24 to 0.79 times the measured resistivities of seven magnets that are ordered at 300 K, and Fe's current a polarisation of 21%, against 77% measured in a film (arXiv:2412.20531)."}, "notes": ["The mesh of phonons stands for a supercell 15 Å wide.", "The current is shared between the spins by Ziman's formula, as if only phonons scattered, and no collision flipped a spin.", "Magnons and disorder of the spins are left out. They add to the resistivity and mix the two spins' currents, the more so the nearer the ordering temperature is, which isn't calculated here.", "A magnet's phonons are interpolated plainly, with no correction from the mesh for the Fermi surface, which can put λ a fifth or more off.", "These numbers are for spins that are held in order, which can itself make directions differ. If the real crystal orders only below 300 K, or not at all, then at 300 K its current isn't polarised, and any disordered moments may scatter more than the phonons do.", "It's in PBEsol since the DFT code's linear response in r²SCAN doesn't take magnets.", "The remaining notes are on the crystal's structure and ground state.", "A real form can lie above another if it is made at high pressure or temperature. DFT can also misrank two forms, as r²SCAN puts rutile above anatase, and hcp Co above bcc.", "r²SCAN can give a metal moments that are too large, or that the real one lacks, and can choose the wrong order."], "caution": "Some of these results are doubtful; see the notes after them.", "structure": {"cell": {"a": 3.513}, "sites": [["Co", "4a", 0, 0, 0]], "relaxed_in": "r²SCAN", "starting_structure": "a measured one from the Crystallography Open Database"}, "values": {"resistivity_300K_microohm_cm": 2.1, "current_weighted_mean_free_path_300K_nm": 65, "currents_spin_polarisation_towards_the_majority_percent": 88, "carriers_by_spin": {"majority": {"plasma_energy_eV": 5.4, "states_at_fermi_level_per_eV_per_atom": 0.15, "electron_phonon_coupling_lambda": 0.067, "transport_electron_phonon_coupling": 0.063}, "minority": {"plasma_energy_eV": 5.3, "states_at_fermi_level_per_eV_per_atom": 1.01, "electron_phonon_coupling_lambda": 0.8, "transport_electron_phonon_coupling": 0.94}}}, "measured": ["The measured Curie temperature is 1394 K, from the spontaneous magnetisation, on a polycrystal (Myers and Sucksmith, 1951).", "Measured: resistivity 4.7 μΩ cm (A1, 273 K)."], "ground_state": {"method": "r²SCAN", "program": "dft", "energy_above_hull_meV_per_atom": 6, "magnetic_order": "ferromagnetic"}, "notes_on_the_results": {"notes": ["The values aren't for the structure given, but for the one to which it relaxes again in PBEsol, where its volume is 3.8% smaller. The moments within its atoms' spheres are 14% smaller than the ground state's, and its net moment is 1.63 μB per formula unit, against the ground state's 1.84.", "Any mean free path isn't scaled to the converged plasma energies, and its convergence wasn't checked. With an eighth of the points on the mesh for the Fermi surface, the resistivity differs by 2%. For any spin that carries much of the current, the full mesh's density of states is within 3% of the converged one. The phonons' own mesh wasn't refined.", "The remaining notes are on the crystal's structure and ground state.", "The crystal lies 6 meV per atom above another structure of this formula, one from the Materials Project in space group Im-3m."]}, "run_times": {"this_property": ["PBEsol single point (1 atom, 9×9×9 k-mesh, spin-polarised): 1 s on 4 vCPUs (AMD EPYC).", "PBEsol relaxation, 2 runs (1 atom, spin-polarised): 10 s (20×20×20 k-mesh, 5 steps) and 13 s (27×27×27 k-mesh, 4 steps) on 4 vCPUs (AMD EPYC).", "PBEsol DFPT electron–phonon coupling with its ground state and Boltzmann resistivity (1 atom, 18×18×18 k-mesh, 6×6×6 q-mesh, 48×48×48 fine k- and q-mesh, spin-polarised): 6.6 min on 16 vCPUs (AMD EPYC).", "Together these used 1.8 vCPU-hours."]}}